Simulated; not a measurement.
{"material": "amorphous SiO₂/largely crystalline HfO₂ with an oxide layer of 50% Al and 50% Ta", "family": "dipole layers between amorphous silica and largely crystalline hafnia", "design": {"dopant": "Ta", "codopant": "Al", "share": 50}, "added_cations_1e14_per_cm2": {"Al": 3.63, "Ta": 3.63}, "method": "Learned potentials made this structure. NEP89 quenched the two films, and PET-MAD relaxed them, and then, with every mass set to 25 u, melted the middle of the stack at 5000 K, held it at 3200 K for 4.5 ps, cooled it to 1400 K in 9 ps and then to 100 K, and relaxed it. r²SCAN at 500 eV (PAW, Γ point, dipole correction) then relaxed it for up to 12 steps, towards 0.12 eV/Å. Atoms tagged 0 stayed where the potentials put them, and those tagged 2 moved as one body. The undoped stacks' and crystalline oxides' values were calculated beforehand in the DFT code, with the same PAW files. A threshold shift is the vacuum step of a blank, which is the same stack with a layer of HfO₂, less this stack's.", "check_against_measurements": "This method missed its check: for six elements, differences between mean shifts were 0.32 V off, where 0.25 was allowed and predicting no change gives 0.44. That supports a large change's direction, and not its size. The other quantities are unchecked. Measured with Al alone, in other stacks: +40 mV for each 10¹⁴/cm² (Suarez-Segovia et al., IEEE Electron Device Letters), and +0.12 V for 0.56 nm of its oxide (Zheng et al., IEEE Transactions on Electron Devices, 2022).", "limits": "There is no silicon channel, gate metal or fixed charge, and the layer was put at the interface by hand. The potentials have no explicit long-range electrostatics. PET-MAD's energies favour large dipoles more than r²SCAN's do, so it probably exaggerates differences between layers. The slab's free faces can set its gap. The melt's height is fixed by an assumed volume for each oxide, which the added thickness mostly repeats.", "note": "This is one small glass. Its step scatters from glass to glass by 0.6 to 1.2 V, depending on the layer, so only the mean of many is a prediction. A state's shares are as the DFT code divides it among the atoms, and another division would give other shares.", "zero_of_the_shifts": "The blank only adds HfO₂ to HfO₂, which should shift nothing, yet its vacuum step lies 0.26 ± 0.05 V from that of the stack with no layer, for an unknown cause. So the zero of these shifts is unsure by about that much, and those from the blank were mostly more negative than the measured ones.", "threshold_shift_of_all_cells_V": {"mean": 0.101, "standard_error": 0.066, "cells": 125, "mean_from_the_stack_with_no_layer": 0.368}, "r2SCAN": {"vacuum_step_hafnia_less_silica_eV": -1.696, "slab_gap_eV": 4.329, "highest_filled_state_shares": {"O": 0.95, "Si": 0.0, "Hf": 0.04, "Al": 0.0, "Ta": 0.0}, "lowest_empty_state_shares": {"O": 0.39, "Si": 0.0, "Hf": 0.24, "Al": 0.02, "Ta": 0.35}, "threshold_shift_V": 0.641, "largest_force_left_eV_per_angstrom": 0.033, "dopants": {"Al": {"effective_coordination_number": 4.19, "oxygen_bond_angstrom": 1.775, "share_of_its_oxygens_on_Si": 0.27, "share_of_its_oxygens_on_Hf": 0.2}, "Ta": {"effective_coordination_number": 4.49, "oxygen_bond_angstrom": 1.897, "share_of_its_oxygens_on_Si": 0.16, "share_of_its_oxygens_on_Hf": 0.42}}, "Si_O_Si_bridges": 44, "oxygens_on_one_Si": 8, "O_O_bonds": 0}, "structure_from_the_learned_potentials": {"cell_angstrom": [10.5, 10.5, 29.0], "elements": "O Si O O O Si Si Si Si O O Si O O Si O O Si O O O Si O O O O O Si Si Si O O O O O Si O Si O Si O O O Si Si O O O Si Si O O Si O Si O O O O O O Si O O Si O O O O O O Si Hf O O Hf O Hf O Hf O O Hf O Hf O O O O O Hf Hf Hf O O Hf O O O Hf O Hf O Hf O O O O Hf Hf Hf Hf O Hf O O O Hf O O O O O Hf O Hf O O O O Hf O O O O Hf O O O O O Hf O O O O O Al O O O O Ta Al Al O O Ta Al O Ta O O O Ta O O O", "tags": "000101101000011110101101111000110100010111000001100111101000011001010111222211211122221111112221221122221111221112222112212122111112211121222211111111111111111111111111", "positions_angstrom": [[9.705, 2.914, 5.25], [5.353, 4.503, 6.661], [2.316, 9.972, 5.775], [6.424, 3.669, 10.444], [0.91, 6.389, 7.59], [8.616, 5.367, 12.248], [3.768, 9.554, 10.768], [0.956, 6.766, 5.991], [2.177, 7.308, 11.414], [6.154, 0.969, 7.856], [7.594, 1.298, 5.688], [10.492, 2.656, 8.4], [0.578, 3.699, 7.305], [8.012, 8.821, 9.99], [5.118, 2.841, 10.928], [1.466, 7.278, 9.961], [2.399, 10.104, 10.068], [9.18, 1.547, 6.026], [5.1, 9.822, 9.886], [6.654, 5.392, 6.281], [2.318, 5.797, 11.984], [3.413, 0.047, 13.61], [1.204, 1.643, 8.778], [8.538, 0.662, 14.946], [6.724, 9.356, 14.166], [5.486, 2.191, 12.315], [8.745, 3.782, 11.909], [7.882, 5.614, 7.287], [3.874, 9.891, 6.311], [2.011, 6.292, 8.776], [9.983, 5.913, 13.064], [6.301, 6.402, 9.799], [5.508, 2.968, 6.144], [4.08, 4.075, 11.06], [10.183, 0.298, 5.677], [0.75, 9.684, 6.24], [4.953, 0.424, 5.608], [7.74, 7.234, 9.676], [9.308, 1.839, 7.625], [2.535, 4.438, 11.101], [10.318, 10.18, 10.157], [1.834, 3.209, 11.871], [0.666, 5.363, 5.168], [6.073, 1.426, 6.291], [3.725, 6.947, 6.474], [9.153, 5.271, 6.442], [5.13, 4.514, 8.282], [2.11, 4.843, 9.555], [9.272, 2.437, 11.162], [10.303, 4.247, 5.983], [4.221, 5.457, 6.016], [9.921, 3.117, 9.827], [1.082, 0.045, 9.219], [8.318, 1.143, 10.759], [6.32, 4.821, 9.346], [3.804, 10.355, 7.875], [10.315, 1.77, 12.236], [2.442, 7.147, 5.538], [4.506, 8.368, 6.236], [0.769, 9.697, 7.873], [0.193, 8.203, 5.774], [8.839, 10.044, 10.809], [8.874, 9.591, 12.329], [7.91, 7.113, 7.937], [4.909, 0.551, 8.825], [3.61, 7.991, 11.166], [7.689, 4.542, 8.508], [4.561, 1.837, 9.759], [3.37, 6.848, 8.07], [3.99, 10.327, 12.141], [8.528, 6.352, 10.908], [1.177, 2.215, 12.989], [0.778, 6.636, 23.393], [0.769, 2.634, 21.825], [0.778, 5.159, 22.009], [4.276, 1.382, 23.406], [2.515, 4.388, 16.563], [1.206, 2.678, 16.34], [2.527, 5.485, 23.826], [0.672, 2.648, 19.749], [5.816, 7.708, 16.158], [5.38, 10.342, 16.783], [6.025, 4.045, 22.299], [6.028, 0.234, 23.832], [0.774, 1.379, 23.405], [7.774, 10.412, 22.011], [6.216, 1.368, 19.968], [7.648, 1.194, 17.815], [5.845, 6.873, 19.051], [2.509, 6.496, 19.41], [9.438, 5.15, 18.405], [4.452, 2.529, 19.724], [7.776, 6.635, 23.396], [4.272, 7.882, 21.818], [0.776, 10.414, 22.004], [9.639, 10.469, 18.523], [2.524, 2.676, 23.78], [7.771, 2.635, 21.82], [0.452, 3.673, 18.019], [2.498, 10.256, 18.092], [6.028, 7.925, 23.773], [7.775, 1.383, 23.404], [4.277, 10.41, 22.017], [2.526, 4.043, 22.304], [9.484, 3.954, 20.167], [0.964, 2.935, 14.412], [1.14, 0.869, 19.085], [8.993, 3.742, 15.536], [6.025, 9.297, 22.301], [9.525, 9.3, 22.29], [6.134, 10.437, 18.616], [2.353, 6.466, 17.168], [9.355, 1.428, 19.845], [4.276, 6.63, 23.401], [2.519, 7.928, 23.771], [9.518, 2.679, 23.782], [7.771, 7.885, 21.811], [0.694, 7.735, 19.627], [2.581, 3.356, 20.084], [9.527, 5.49, 23.823], [4.275, 5.159, 22.01], [0.656, 9.11, 18.06], [9.526, 7.93, 23.761], [4.056, 7.701, 19.667], [4.272, 2.631, 21.82], [2.524, 9.296, 22.296], [4.795, 2.924, 17.729], [4.069, 0.589, 19.03], [9.626, 9.127, 20.157], [5.938, 9.069, 20.133], [7.724, 7.705, 19.59], [9.527, 0.235, 23.821], [6.026, 5.483, 23.824], [10.081, 1.433, 16.889], [3.345, 8.337, 17.741], [7.728, 2.678, 19.633], [2.521, 0.233, 23.824], [0.496, 6.412, 17.904], [7.775, 5.162, 22.008], [0.778, 7.884, 21.807], [6.023, 2.676, 23.775], [9.524, 4.047, 22.305], [6.0, 3.837, 20.173], [2.487, 9.038, 20.14], [4.339, 5.886, 17.25], [7.93, 6.444, 17.864], [6.802, 2.694, 14.953], [6.184, 6.4, 17.292], [2.369, 1.152, 16.655], [9.608, 8.454, 14.63], [1.526, 6.862, 15.328], [9.455, 6.59, 19.907], [0.352, 7.305, 13.959], [8.44, 9.689, 13.98], [5.369, 2.267, 14.008], [1.311, 8.109, 12.55], [4.318, 3.523, 14.659], [5.295, 9.237, 15.305], [7.454, 4.407, 14.88], [2.04, 0.872, 13.397], [4.465, 4.137, 16.399], [6.292, 5.0, 16.109], [7.511, 5.381, 13.439], [3.511, 9.129, 14.463], [8.367, 2.041, 16.17], [8.115, 3.646, 17.934], [4.596, 0.776, 14.46], [7.878, 9.262, 18.335]]}, "structure_after_r2SCAN": {"cell_angstrom": [10.5, 10.5, 29.0], "elements": "O Si O O O Si Si Si Si O O Si O O Si O O Si O O O Si O O O O O Si Si Si O O O O O Si O Si O Si O O O Si Si O O O Si Si O O Si O Si O O O O O O Si O O Si O O O O O O Si Hf O O Hf O Hf O Hf O O Hf O Hf O O O O O Hf Hf Hf O O Hf O O O Hf O Hf O Hf O O O O Hf Hf Hf Hf O Hf O O O Hf O O O O O Hf O Hf O O O O Hf O O O O Hf O O O O O Hf O O O O O Al O O O O Ta Al Al O O Ta Al O Ta O O O Ta O O O", "tags": "000101101000011110101101111000110100010111000001100111101000011001010111222211211122221111112221221122221111221112222112212122111112211121222211111111111111111111111111", "positions_angstrom": [[9.705, 2.914, 5.25], [5.353, 4.503, 6.661], [2.316, 9.972, 5.775], [6.336, 3.764, 10.467], [0.91, 6.389, 7.59], [8.434, 5.529, 12.161], [3.661, 9.632, 10.791], [0.956, 6.766, 5.991], [2.096, 7.375, 11.42], [6.154, 0.969, 7.856], [7.594, 1.298, 5.688], [10.492, 2.656, 8.4], [0.578, 3.699, 7.305], [7.88, 8.946, 9.861], [5.053, 2.874, 10.896], [1.483, 7.313, 9.93], [2.296, 10.072, 10.039], [9.18, 1.547, 6.026], [5.03, 9.864, 9.945], [6.654, 5.392, 6.281], [2.247, 5.862, 11.981], [3.089, 0.243, 13.518], [1.204, 1.643, 8.778], [8.188, 0.986, 14.806], [6.417, 9.649, 14.078], [5.454, 2.213, 12.274], [8.623, 3.963, 11.786], [7.882, 5.614, 7.287], [3.874, 9.891, 6.311], [2.011, 6.292, 8.776], [9.714, 6.109, 13.072], [6.252, 6.46, 9.737], [5.508, 2.968, 6.144], [3.957, 4.035, 11.13], [10.183, 0.298, 5.677], [0.75, 9.684, 6.24], [4.953, 0.424, 5.608], [7.665, 7.341, 9.607], [9.308, 1.839, 7.625], [2.437, 4.487, 11.114], [10.184, 10.284, 10.113], [1.612, 3.3, 11.81], [0.666, 5.363, 5.168], [6.073, 1.426, 6.291], [3.725, 6.947, 6.474], [9.153, 5.271, 6.442], [5.13, 4.514, 8.282], [2.08, 4.857, 9.552], [9.083, 2.586, 11.045], [10.303, 4.247, 5.983], [4.221, 5.457, 6.016], [9.889, 3.206, 9.774], [1.0, 0.06, 9.212], [8.148, 1.307, 10.555], [6.309, 4.869, 9.326], [3.804, 10.355, 7.875], [10.034, 1.878, 12.164], [2.442, 7.147, 5.538], [4.506, 8.368, 6.236], [0.769, 9.697, 7.873], [0.193, 8.203, 5.774], [8.659, 10.204, 10.676], [8.565, 9.818, 12.212], [7.91, 7.113, 7.937], [4.909, 0.551, 8.825], [3.534, 8.099, 11.305], [7.689, 4.542, 8.508], [4.549, 1.873, 9.707], [3.37, 6.848, 8.07], [3.747, 10.564, 12.077], [8.469, 6.518, 10.834], [0.879, 2.356, 12.904], [0.321, 6.977, 23.193], [0.313, 2.974, 21.625], [0.321, 5.5, 21.809], [3.819, 1.723, 23.205], [2.143, 4.645, 16.374], [0.827, 2.958, 16.199], [2.071, 5.826, 23.625], [0.236, 2.965, 19.558], [5.458, 7.971, 16.032], [4.943, 10.591, 16.657], [5.568, 4.386, 22.099], [5.571, 0.574, 23.631], [0.317, 1.72, 23.204], [7.317, 10.753, 21.81], [5.768, 1.701, 19.802], [7.237, 1.497, 17.66], [5.412, 7.161, 18.892], [2.091, 6.793, 19.253], [9.03, 5.472, 18.219], [4.004, 2.86, 19.522], [7.32, 6.976, 23.195], [3.816, 8.223, 21.617], [0.319, 10.755, 21.803], [9.208, 10.79, 18.361], [2.068, 3.016, 23.579], [7.314, 2.976, 21.619], [0.05, 4.008, 17.84], [2.08, 10.548, 17.928], [5.572, 8.266, 23.573], [7.318, 1.724, 23.203], [3.82, 10.751, 21.816], [2.069, 4.384, 22.103], [9.037, 4.288, 19.97], [0.61, 3.14, 14.276], [0.728, 1.192, 18.911], [8.626, 4.067, 15.381], [5.569, 9.638, 22.101], [9.068, 9.64, 22.089], [5.71, 10.766, 18.455], [1.973, 6.7, 17.047], [8.923, 1.759, 19.669], [3.82, 6.97, 23.2], [2.063, 8.269, 23.57], [9.062, 3.02, 23.581], [7.315, 8.226, 21.61], [0.257, 8.063, 19.432], [2.138, 3.688, 19.886], [9.07, 5.831, 23.623], [3.818, 5.5, 21.81], [0.219, 9.438, 17.882], [9.07, 8.271, 23.56], [3.632, 8.01, 19.491], [3.816, 2.972, 21.62], [2.068, 9.637, 22.095], [4.42, 3.217, 17.524], [3.627, 0.924, 18.862], [9.191, 9.452, 19.972], [5.484, 9.381, 19.937], [7.286, 8.011, 19.402], [9.07, 0.576, 23.621], [5.569, 5.824, 23.623], [9.697, 1.751, 16.762], [2.921, 8.611, 17.568], [7.284, 3.0, 19.446], [2.064, 0.574, 23.624], [0.084, 6.732, 17.737], [7.319, 5.503, 21.808], [0.321, 8.225, 21.606], [5.566, 3.017, 23.574], [9.067, 4.388, 22.104], [5.556, 4.173, 19.964], [2.045, 9.359, 19.942], [3.954, 6.131, 17.086], [7.494, 6.726, 17.699], [6.412, 2.986, 14.889], [5.76, 6.65, 17.145], [1.98, 1.434, 16.485], [9.315, 8.783, 14.495], [1.187, 7.133, 15.218], [9.024, 6.92, 19.72], [0.042, 7.588, 13.849], [8.127, 9.998, 13.861], [5.047, 2.467, 13.902], [1.109, 8.209, 12.426], [3.958, 3.756, 14.425], [4.957, 9.486, 15.175], [7.084, 4.689, 14.718], [1.69, 1.0, 13.325], [4.093, 4.4, 16.165], [5.893, 5.31, 15.896], [7.21, 5.558, 13.224], [3.178, 9.323, 14.342], [7.992, 2.368, 16.041], [7.713, 3.939, 17.732], [4.218, 1.022, 14.386], [7.446, 9.572, 18.168]]}, "run_times": ["melt and quench of 2 cells with the learned potential PET-MAD, 64 runs (168 atoms): 2,241 to 5,120 s each on 4 vCPUs (AMD EPYC, Intel Xeon).", "r²SCAN relaxation, 128 runs (168 atoms): 85 to 1,260 s each on 16 vCPUs (AMD EPYC, Intel Xeon).", "HSE06 single point, 3 runs (168 atoms): 426 to 1,190 s each on 16 vCPUs (AMD EPYC, Intel Xeon)."]}